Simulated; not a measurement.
{"formula": "AgAuZn2", "space_group": "Cm", "property": "Bader charges", "method": {"name": "r²SCAN, with Bader's analysis of the density", "program": "our DFT code", "known_error": "In our tests on over 100 crystals, our DFT code's and VASP's mean charges of an element differed by 0.01 e in the median, and by about 0.3 e at most, in perchlorates, where our DFT code's match a calculation with all the electrons."}, "notes": ["A Bader charge is not an oxidation state: in a salt it's usually smaller, and in an alloy it also counts how the atoms share the space.", "Our own script averages the atoms' charges, and gives any maximum of the density on a bond between two like atoms of a non-metal or metalloid to those atoms.", "Electrons between the atoms, as in an electride, count as an atom's unless the density has a maximum there.", "The values leave out spin–orbit coupling."], "caution": "The crystal's structure or ground state is in some doubt; see the notes after the results.", "values": {"mean_charges_e": {"Ag": -0.15, "Au": -0.64, "Zn": 0.4}, "mean_basin_volumes_Å3": {"Ag": 17.1, "Au": 20.2, "Zn": 12.5}}, "structure": {"cell": {"a": 9.499, "b": 3.059, "c": 4.526, "beta": 108.52}, "sites": [["Ag", "2a", 0, 0, 0], ["Au", "2a", 0.2285, 0, 0.6557], ["Zn", "2a", 0.4832, 0, 0.49], ["Zn", "2a", 0.7503, 0, 0.1719]], "relaxed_in": "r²SCAN", "starting_structure": "a calculated one from the Alexandria database"}, "ground_state": {"method": "r²SCAN", "program": "our DFT code", "energy_above_hull_meV_per_atom": 26, "magnetic_order": "none"}, "notes_on_the_results": {"notes": ["The remaining notes are on the crystal's structure and ground state.", "Started from a learned potential's guess instead, DFT relaxes the crystal into another form, with space group I-4m2 and 15.60 Å³ per atom, which is 14 meV per atom lower.", "The crystal lies 26 meV per atom above another structure of this formula, a measured one (COD 2310025) in space group Fm-3m."]}, "run_times": {"this_property": ["Our DFT code, r²SCAN single point with Bader charges (4 atoms, 3,456 k-points): 31 s on 16 vCPUs (Intel Xeon)."]}}